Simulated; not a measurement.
{"formula": "Sc4Rh2CuGa", "space_group": "R-3m", "property": "relaxed structure and formation energy", "method": {"name": "r²SCAN", "program": "dft", "known_error": "On alloys and other crystals with few anions or none in our tests, it missed measured formation enthalpies by 0.05 eV per atom and volumes by 1.5% on average. Its competing phases and elements may have used any of our builds. Put on one zero, their energies agreed within 0.13 meV per atom in nine of ten, but about one magnetic run in fifty ended in another state."}, "notes": ["A learned potential took the relaxation's first steps, and DFT finished it. No distortion of lower symmetry was looked for, except any that an order of spins or orbitals brings, so the crystal may be unstable against one.", "The hull is built from a list of measured and predicted phases of these elements, in the same method. Most of those were relaxed by a learned potential and then loosely by DFT, which in a few left the potential's cell as it was.", "In our tests the cohesive energies of 22 transition metals missed by 0.4 eV per atom on average, and a compound carries its elements' errors in proportion.", "The states at the Fermi level are averaged over about 0.1 eV.", "A label such as Sc1 counts that element's sites, in the structure's order.", "The formation energy is relative to hcp Sc (ferromagnetic in r²SCAN, unlike the real metal; the moments lower that metal by about 40 meV per Sc atom), fcc Rh, fcc Cu and α-Ga.", "Our list of phases has no other structure of this formula, so none was compared."], "structure": {"cell": {"a": 4.598, "c": 22.569}, "sites": [["Sc", "6c", 0, 0, 0.1223], ["Sc", "6c", 0, 0, 0.3727], ["Rh", "6c", 0, 0, 0.2496], ["Cu", "3a", 0, 0, 0], ["Ga", "3b", 0, 0, 0.5]], "relaxed_in": "r²SCAN", "before_relaxation": {"source": "a calculated one from the Alexandria database", "space_group": "R-3m", "cell": {"a": 4.631, "c": 22.728}, "sites": [["Sc", "6c", 0, 0, 0.1225], ["Sc", "6c", 0, 0, 0.3728], ["Rh", "6c", 0, 0, 0.2496], ["Cu", "3a", 0, 0, 0], ["Ga", "3b", 0, 0, 0.5]]}}, "values": {"formation_energy_eV_per_atom": -0.739, "energy_above_hull_meV_per_atom": 46, "cohesive_energy_eV_per_atom": 4.96, "band_gap_eV": 0.0, "states_at_fermi_level_per_eV_per_atom": 0.51, "unenhanced_sommerfeld_coefficient_mJ_per_K2_per_mol_of_atoms": 1.19, "density_g_per_cm3": 6.25, "volume_Å3_per_atom": 17.22, "magnetic_order": "none", "dimensions_of_bonding": 3, "is_polar": false, "nearest_neighbours_Å": {"Sc–Cu": 2.76, "Sc–Rh": 2.78, "Sc–Ga": 2.84}, "neighbours": {"Sc1": "1 Cu at 2.76 Å, 4 Rh (3 at 2.79 and 1 at 2.87 Å), 3 Ga at 2.84 Å and 6 Sc (3 at 3.25 and 3 at 3.32 Å)", "Sc2": "4 Rh (1 at 2.78 and 3 at 2.84 Å), 3 Cu at 2.80 Å, 1 Ga at 2.87 Å and 6 Sc (3 at 3.19 and 3 at 3.25 Å)", "Rh": "8 Sc at 2.78 to 2.87 Å, 3 Ga at 3.25 Å and 3 Cu at 3.26 Å", "Cu": "8 Sc (2 at 2.76 and 6 at 2.80 Å) and 6 Rh at 3.26 Å", "Ga": "8 Sc (6 at 2.84 and 2 at 2.87 Å) and 6 Rh at 3.25 Å"}, "lowest_mixture_of_other_formulas": [{"formula": "Sc2RhCu", "space_group": "Pmma", "share_of_atoms": 0.333, "formation_energy_eV_per_atom": -0.671, "structure_is_from": "Alexandria"}, {"formula": "ScRh", "space_group": "Pm-3m", "share_of_atoms": 0.333, "formation_energy_eV_per_atom": -1.075, "structure_is_from": "the Materials Project"}, {"formula": "Sc3Ga2", "space_group": "I4/mcm", "share_of_atoms": 0.208, "formation_energy_eV_per_atom": -0.643, "structure_is_from": "the Materials Project"}, {"formula": "ScCuGa", "space_group": "Imm2", "share_of_atoms": 0.125, "formation_energy_eV_per_atom": -0.561, "structure_is_from": "Alexandria"}], "energy_above_that_mixture_meV_per_atom": 46}, "notes_on_the_results": {"notes": ["No lower state came from starting with parallel or opposed spins."]}, "run_times": {"relaxation_and_ground_state": ["The learned potential PET-MAD, first guess at the structure, which DFT may not use (8 atoms): 13 s on 4 vCPUs (AMD EPYC).", "r²SCAN single point, 9 runs: from 6 s (8 atoms, 256 k-points, light settings) to 29 s (16 atoms, 128 k-points, spin-polarised, light settings) on 4 vCPUs (AMD EPYC), summing to 2.4 min.", "r²SCAN single point, 2 runs (16 atoms, 128 k-points, spin-polarised, light settings): 17 to 19 s each on 16 vCPUs (AMD EPYC).", "r²SCAN relaxation (8 atoms, 256 k-points, 5 steps): 17 s on 4 vCPUs (AMD EPYC).", "r²SCAN single point with band energies (8 atoms, 392 k-points, bands at 154 k-points): 22 s on 4 vCPUs (AMD EPYC).", "Together these used 23 vCPU-minutes."]}}